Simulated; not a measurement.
{"material": "amorphous Sb₃₉S₃₄Se₂₇", "nominal_atomic_percent": {"S": 34.0, "Sb": 39.0, "Se": 27.0}, "how_its_cells_were_made": "A learned potential (a NEP) cooled 6 melts of about 100 atoms (starting temperature 1200 K) at 0.7 to 2.1 K/ps, under 0.3 GPa, and another, PET-MAD, annealed them. VASP, in r²SCAN+rVV10 without spin, then relaxed each glass's atoms and volume at 0 K. The melts were cooled under a load, which was chosen to bring six trial glasses near their measured densities. So fast a quench leaves more disorder than a real glass has, and the composition may really crystallise or unmix.", "cell": "Number 1 of 6. One cell's values scatter about the glass's.", "atoms_in_the_cell": {"S": 33, "Sb": 38, "Se": 26}, "structure": {"method": "A learned potential's quench, last relaxed in r²SCAN+rVV10 by our DFT code.", "cubic_cell_side_angstrom": 13.998, "positions_angstrom": {"S": [[7.29, 2.94, 9.48], [12.77, 1.23, 2.76], [11.31, 5.71, 13.86], [8.23, 5.11, 1.58], [5.65, 7.45, 9.37], [9.7, 8.65, 13.06], [9.64, 12.67, 6.97], [9.31, 12.16, 12.98], [12.43, 8.75, 5.39], [3.04, 13.99, 11.2], [11.62, 6.03, 3.31], [3.57, 2.99, 0.37], [0.11, 5.42, 10.74], [1.5, 6.57, 5.58], [1.2, 4.99, 2.5], [6.66, 12.54, 1.84], [10.72, 1.44, 13.98], [3.4, 1.48, 7.87], [4.35, 8.71, 5.36], [12.32, 8.92, 1.42], [6.8, 10.04, 11.37], [12.05, 1.31, 6.58], [12.12, 12.13, 1.14], [7.89, 9.7, 7.84], [2.81, 5.99, 12.99], [3.55, 11.44, 2.89], [9.4, 0.67, 3.98], [7.92, 5.44, 11.87], [6.03, 7.84, 0.24], [2.59, 8.21, 1.74], [13.69, 3.02, 0.05], [13.24, 11.61, 7.3], [6.55, 11.69, 5.33]], "Sb": [[12.52, 3.32, 5.19], [8.28, 12.63, 10.63], [10.27, 6.27, 11.73], [2.17, 3.65, 8.17], [13.02, 0.26, 0.36], [1.69, 0.15, 9.08], [2.78, 4.82, 4.47], [11.64, 11.32, 12.84], [6.51, 0.67, 4.13], [11.6, 3.08, 1.55], [6.77, 10.47, 3.22], [13.37, 7.77, 3.36], [7.62, 9.76, 13.71], [8.01, 1.3, 7.7], [1.96, 13.04, 3.89], [1.54, 2.57, 1.76], [10.22, 10.32, 7.29], [1.01, 6.97, 0.32], [10.26, 3.86, 8.08], [6.47, 5.46, 13.91], [11.18, 13.44, 5.17], [1.81, 3.92, 11.83], [4.83, 10.68, 6.75], [8.03, 7.98, 9.6], [1.56, 7.37, 10.56], [4.69, 0.87, 1.03], [0.57, 10.03, 5.92], [13.44, 10.54, 9.51], [2.01, 10.53, 1.22], [5.23, 1.23, 10.21], [2.18, 11.64, 11.8], [8.85, 2.37, 11.48], [9.12, 13.11, 1.87], [10.31, 7.47, 1.38], [4.67, 8.73, 11.37], [6.96, 5.13, 3.75], [3.33, 7.32, 7.11], [10.12, 6.49, 5.54]], "Se": [[13.8, 8.14, 8.69], [12.53, 4.9, 7.31], [1.55, 13.71, 0.73], [4.49, 5.03, 6.66], [3.96, 1.22, 3.54], [12.92, 13.42, 11.87], [3.35, 10.41, 9.81], [1.35, 2.74, 5.35], [4.63, 5.93, 2.84], [2.79, 12.29, 6.34], [6.33, 2.47, 6.02], [9.37, 10.72, 3.04], [0.54, 8.89, 12.42], [8.55, 5.88, 7.88], [10.0, 0.54, 10.05], [4.02, 10.99, 13.47], [9.66, 3.95, 5.15], [11.01, 3.82, 10.75], [6.97, 1.96, 1.81], [0.33, 2.26, 9.63], [6.73, 0.09, 12.16], [10.84, 10.39, 9.85], [3.78, 4.37, 10.21], [6.27, 13.45, 8.53], [7.92, 7.45, 4.45], [13.99, 11.2, 3.7]]}}, "density": {"method": "The volume that VASP's r²SCAN+rVV10 gave after the learned potential's quench.", "known_error": "It was about 4% under the measured density in 32 chalcogenide glasses and films.", "g_per_cm3": 4.69}, "thermal_conductivity": {"method": "Calculated by the harmonic theory of Allen and Feldman, in r²SCAN+rVV10 without spin, by our plane-wave PAW DFT code. That relaxed the cell's atoms again at its volume, to 0.003 eV/Å, and found its force constants by perturbation theory, at 300 eV and Γ. They were interpolated to 4×4×4 wavevectors. The long-ranged forces of the Born charges are left out in this cell, where the filled and empty levels at that k-point, which may be a defect's, lie within 0.5 eV, and the levels there are smeared by 0.05 eV. A mode's diffusivity sums its couplings to the others by the heat flux, and we gave that sum's delta function a Gaussian's standard deviation of 0.42 meV, which is four spacings of the lower half of the modes. The modes have Bose–Einstein statistics, and the structure is frozen at every temperature. Anharmonicity, the long free paths of sound waves, any electrons' heat and a film's interfaces are left out.", "known_error": "It usually reads low, and it failed its check on changes. For about 35 chalcogenide glasses and films at room temperature, it gave a median of about 0.75 of the measured value, and 0.6 to 1.15 for eight in ten. Most bulk selenides read about 0.7, as did Ge₂Sb₂Te₅, the best-measured film, while one laboratory's films and two Te-rich glasses mostly read high. It followed the changes among bulk Ge–Ga–Se glasses, but among like tellurides it did worse than assuming none. Other temperatures are unchecked, and many such glasses soften or crystallise below 600 K.", "at_300_k_w_per_m_k": 0.181, "along_x_y_and_z_at_300_k_w_per_m_k": [0.18, 0.175, 0.187], "by_temperature_w_per_m_k": {"100 K": 0.158, "150 K": 0.171, "200 K": 0.176, "250 K": 0.179, "300 K": 0.181, "400 K": 0.183, "500 K": 0.184, "600 K": 0.184}}, "notes_on_the_results": {"remarks": ["1 of the 6 melts showed Bragg peaks at first, and ended amorphous only when cooled again, faster."]}, "run_times": ["r²SCAN+rVV10 relaxation, perturbation theory and Allen–Feldman sums in our DFT code (97 atoms): 740 s on 16 vCPUs (AMD EPYC)."]}